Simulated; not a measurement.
{"formula": "Sr2CaRh4As3", "space_group": "P-4m2", "property": "orbital make-up of the electronic states", "method": {"name": "r²SCAN, with Löwdin's projections of the states", "program": "our DFT code", "known_error": "In our tests on 61 crystals, our DFT code and VASP agreed within 0.05 eV on a centre and 1 point on a share nine times in ten, but another choice of orbitals often changes a share by 10 to 60% of itself, and typically moves a centre by 0.1 eV, or by 0.3 for an early metal's d and 0.7 for a metal's p."}, "notes": ["Our DFT code projects the states on free atoms' orbitals, made orthogonal by Löwdin's method, and our own script averages over energy, so counts and shares are approximate.", "A shell's centre is the mean energy of the middle 80% of its filled states, over all its element's atoms, and its marks are the means around their 10% and 90% points. Its count includes its share of the bonds, so a formally empty shell has one too.", "Energies are from the Fermi level, and states are counted down to −12 eV, or −17 for As 4s and As 4p. A shell may have gaps between its marks, so its centre is a mean and needn't be a level. Weight in a distant band can pull a mark far out, and the centre too.", "Densities of states are of both spins, and are converged to about 5%, except beside narrow peaks and in dips. Those at the Fermi level are averaged over about 0.1 eV, so beside a steep edge they take in its tail.", "The rest of the states lies in shells that aren't named, such as most elements' outer s, or in no orbital, as between the atoms. Most metals' empty p shells aren't projected on, so their neighbours' counts and shares take in part of that weight.", "The empty d shells of Sr and Ca are projected on for the shares, and not for the counts.", "The d shells of Sr and Ca are wide enough to take in part of the neighbours' states, so their weight at the Fermi level can be too high."], "values": {"filled_shells": {"Rh 4d": {"electrons_per_atom": 8.6, "centre_eV": -2.41, "lower_mark_eV": -4.6, "upper_mark_eV": -1.0}, "As 4s": {"electrons_per_atom": 1.6, "centre_eV": -11.64, "lower_mark_eV": -12.3, "upper_mark_eV": -7.9}, "As 4p": {"electrons_per_atom": 3.9, "centre_eV": -3.87, "lower_mark_eV": -5.5, "upper_mark_eV": -0.8}}, "states_at_the_fermi_level_per_eV_per_atom": 0.4, "mean_states_per_eV_per_atom_in_ranges_from_the_fermi_level": {"−1.5 to 0 eV": 0.6, "−0.3 to 0 eV": 0.65, "0 to 0.3 eV": 0.35, "0 to 1.5 eV": 0.45}, "shares_at_the_fermi_level_percent": {"Rh 4d": 46, "As 4p": 27, "Sr 4d": 13, "Ca 3d": 3, "As 4s": 2, "the rest": 8}, "states_at_the_fermi_level_per_eV_per_atom_of_its_element": {"Sr 4d": 0.26, "Ca 3d": 0.13, "Rh 4d": 0.46, "As 4s": 0.023, "As 4p": 0.36}}, "structure": {"cell": {"a": 4.214, "c": 11.014}, "sites": [["Sr", "2g", 0, 0.5, 0.2595], ["Ca", "1a", 0, 0, 0], ["Rh", "1c", 0.5, 0.5, 0.5], ["Rh", "1d", 0, 0, 0.5], ["Rh", "2g", 0, 0.5, 0.8416], ["As", "1b", 0.5, 0.5, 0], ["As", "2g", 0, 0.5, 0.6243]], "relaxed_in": "r²SCAN", "starting_structure": "a calculated one from the Alexandria database"}, "ground_state": {"method": "r²SCAN", "program": "our DFT code", "energy_above_hull_meV_per_atom": 87, "magnetic_order": "none"}, "notes_on_the_results": {"notes": ["Within 1.5 eV of the Fermi level the density of states, per eV and atom and averaged over about 0.1 eV, is highest (1.21) at the lower end of that range. Within 1.5 eV of the Fermi level it is lowest (0.29) at +1.45 eV."]}, "run_times": {"this_property": ["Our DFT code, r²SCAN single point with density of states, 2 runs (10 atoms, 324 k-points, 1,536-point k-mesh for the density of states): 30 to 32 s each on 16 vCPUs (AMD EPYC).", "Of these, the runs added for the analysis of the shells (methods run: r²SCAN) used 8.5 vCPU-minutes.", "Of these, the runs added for the analysis of the Fermi level (methods run: r²SCAN) used 8.0 vCPU-minutes.", "A calculation may also rest on runs that weren't added for it."]}}